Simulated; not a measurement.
{"property": "adsorption energy", "adsorbate": "W(NtBu)2(NMe2)2", "adsorbate_name": "bis(tert-butylimido)bis(dimethylamido)tungsten", "adsorbate_formula": "C12H30N4W", "surface": "bare bixbyite In₂O₃(111)", "series": ["Adsorption of compounds of W on bare bixbyite In₂O₃(111), changing the ligands", "Adsorption of W(NtBu)2(NMe2)2 on bare oxides, changing the oxide", "Adsorption of W(NtBu)2(NMe2)2 on bixbyite In₂O₃(111), changing how the surface is ended"], "definition": "The energy of the slab with one adsorbate, less those of the relaxed clean slab and the free adsorbate, so that a negative one means binding. It has no zero-point, thermal or spin–orbit term.", "method": "Plane-wave PAW DFT, with a dipole correction and Gaussian smearing of 0.01 eV, extrapolated to none. r²SCAN+rVV10 relaxed the slabs at a cutoff of 570 eV with the Γ point. rev-vdW-DF2, RPBE-D3, HSE06-D3 and ωB97M-V are self-consistent single points on those structures, at 510 eV (570 for ωB97M-V). D3 is the dftd3 library's, with zero damping for RPBE and Becke–Johnson damping for HSE06. The free adsorbate is in a box, at Γ, relaxed from a conformer that the learned potential OrbMol chose. The DFT code's cutoffs are the middle of a smooth edge, and its single points have its search for lower electronic states. The slab's runs have no spin, and that with the adsorbate was tested for a magnetic state.", "slab": "The slab was cut from the bulk crystal, with 3 trilayers, of which the lowest is held. Its back is bare and relaxed. Its cell has 72 O and 48 In, and one adsorbate on one side, which is 0.56 per nm².", "search": "The learned potential PET-MAD with D3 and another learned potential proposed poses from 240 starts and 48 further moves. DFT took a few steps in 10 trials, and went on to relax 3. The search was for the whole molecule, and didn't look for its reactions, whose products may lie much lower. Starts were put in contact, so a barrier may lie between the gas and a structure here.", "known_errors": "Against 25 measured energies of small molecules on bare MgO, TiO₂ and ZnO, r²SCAN+rVV10 passed our check. It missed them by 0.12 eV on average (20% of their mean), always binding too strongly, and changes between like cases by 0.08 eV (23%). The other methods' errors in the energies were 9% in rev-vdW-DF2, 17% in RPBE-D3, 24% in HSE06-D3 and 19% in ωB97M-V. None of those adsorbates had W, so this case counts as unchecked. In 76 adsorptions of molecules on silicon and, less often, its oxide and nitride, mostly weak ones, the mean differences from our values corrected to CCSD(T) were 8% (0.05 eV) for r²SCAN+rVV10, 10% for rev-vdW-DF2, 12% for ωB97M-V, 15% for RPBE-D3 and 17% for HSE06-D3. In 70 random cases, two searches that were at least as thorough as this one differed by over 0.05 eV in five (by up to 1.2 eV, or about 50%), and in a sixth only one of them found a minimum with the molecule whole. So a lower structure is missed in a few per cent or more. In 25 cases, 1.3 to 2 times the area moved the energy by 0.02 eV on average (1%), and 0.19 at most. In 27 cases on nine crystalline faces, a slab half as thick again moved it by 0.01 eV on average (1%) and 0.08 at most, but on rutile TiO₂(110) the thickness moved it by up to 0.3 eV (12%).", "adsorption_energy_eV": {"r²SCAN+rVV10": -2.73, "rev-vdW-DF2": -2.07, "RPBE-D3": -1.9, "HSE06-D3": -2.73, "ωB97M-V": -2.87}, "agreement": "The 5 functionals agree on the sign. They span 0.97 eV, or 36% of r²SCAN+rVV10's value.", "log10_of_the_desorption_rate_per_s": {"about": "Only an estimate, which takes the binding energy for the barrier. Its prefactor of 1e16 per second is assumed, and could be off by two or three powers of ten. Each 0.1 eV of error in the energy is about another, and r²SCAN+rVV10 mostly binds too strongly, so the true rate is probably higher, and may lie outside the range. A reaction may come first.", "150 °C": {"r²SCAN+rVV10": -17, "range_over_the_functionals": [-18, -7]}, "300 °C": {"r²SCAN+rVV10": -8, "range_over_the_functionals": [-9, -1]}}, "in_r²SCAN+rVV10": {"geometry": {"about": "A bond here is a distance within 0.4 Å of the sum of two covalent radii, or 0.3 Å with H.", "binding": "Its W is bonded to 1 O of the surface; 2 of its N are each bonded to 1 In of the surface.", "bonds_to_the_surface": {"adsorbate W (which had bonds to 4 N) to surface O (which had bonds to 3 In)": {"ang": [2.21], "bond_index_ICOBI": [0.33]}, "adsorbate N (which had bonds to 2 C and 1 W) to surface In (which had bonds to 5 O)": {"ang": [2.31, 2.32], "bond_index_ICOBI": [0.39, 0.38]}}, "height_of_its_lowest_N_over_the_outermost_O_ang": 1.01, "its_most_changed_bonds_free_and_adsorbed_ang": {"W–N": [[1.965, 2.131], [1.965, 2.123], [1.766, 1.752], [1.766, 1.766]], "C–N": [[1.451, 1.475], [1.45, 1.469], [1.45, 1.469], [1.45, 1.467]], "C–H": [[1.098, 1.086], [1.088, 1.097], [1.088, 1.094], [1.099, 1.093]]}, "largest_move_in_the_slab_but_for_H_ang": {"O": 0.21}, "shortest_distance_to_its_periodic_images_ang": 6.45}, "parts_of_the_energy_eV": {"straining_the_slab": 0.43, "straining_the_adsorbate": 1.54, "between_its_periodic_images_without_the_slab": 0.0, "joining_the_two_in_those_shapes": -4.7}, "rVV10's_term_within_the_whole_eV": -1.13, "bader_charges_e": {"net_on_the_adsorbate's_atoms": 0.16, "at_its_closest_bonds_before_and_after": {"adsorbate W (which had bonds to 4 N)": [2.5, 2.5], "surface O (which had bonds to 3 In)": [-1.23, -1.3], "adsorbate N (which had bonds to 2 C and 1 W)": [-1.22, -1.19], "surface In (which had bonds to 5 O)": [1.9, 1.92]}}, "dipole_of_the_free_adsorbate_debye": 0.48, "shift_of_the_vacuum_level_on_adsorption_eV": -0.89, "other_relaxed_structures": [{"binding": "Its W is bonded to 1 O of the surface; 2 of its N are each bonded to 1 In of the surface.", "closest_bonds": ["adsorbate W (which had bonds to 4 N) to surface O (which had bonds to 3 In), 2.13 Å", "adsorbate N (which had bonds to 2 C and 1 W) to surface In (which had bonds to 5 O), 2.30 Å"], "energy_from_the_same_zero_eV": -2.7}], "structure": {"about": "In Å, from the slab's nearest atom, with z along the outward normal.", "cell_ang": [[14.324, 0.0, 0.0], [-7.162, 12.405, 0.0], [0.0, 0.0, 32.0]], "adsorbate": ["W 0.21 0.60 2.12", "C -0.51 -3.38 3.01", "C 0.10 -2.12 3.63", "C 1.56 -2.39 4.01", "C -0.70 -1.69 4.86", "N 0.07 -1.07 2.64", "H 0.09 -3.71 2.16", "H -1.52 -3.18 2.67", "H -0.53 -4.18 3.76", "H 2.03 -1.50 4.43", "H 1.61 -3.19 4.75", "H 2.12 -2.71 3.12", "H -1.73 -1.46 4.58", "H -0.25 -0.80 5.31", "H -0.71 -2.48 5.60", "C 1.73 1.60 5.60", "C 0.60 2.28 4.82", "C -0.70 2.19 5.63", "C 0.95 3.75 4.58", "N 0.43 1.59 3.57", "H 1.49 0.56 5.81", "H 2.67 1.63 5.04", "H 1.89 2.12 6.55", "H -1.51 2.72 5.12", "H -1.00 1.15 5.77", "H -0.56 2.65 6.61", "H 1.90 3.86 4.06", "H 1.02 4.28 5.54", "H 0.17 4.24 3.98", "C 2.74 2.27 1.82", "N 2.17 0.98 1.39", "C 3.13 -0.08 1.73", "H 3.71 2.43 1.32", "H 2.07 3.09 1.57", "H 2.91 2.28 2.90", "H 4.07 0.07 1.18", "H 2.71 -1.06 1.49", "H 3.37 -0.06 2.79", "C -2.77 0.86 2.44", "N -1.68 1.49 1.67", "C -1.71 2.93 1.93", "H -2.59 1.01 3.51", "H -2.83 -0.20 2.22", "H -3.73 1.33 2.19", "H -0.88 3.44 1.43", "H -1.66 3.15 3.00", "H -2.66 3.35 1.56"], "nearest_atoms_of_the_slab": ["O 0.00 0.00 0.00", "In -1.73 1.13 -0.61", "In 1.71 1.06 -0.88", "O 2.03 -3.00 0.39", "O -3.51 -0.07 -0.22", "O 3.60 1.98 -1.18", "O 5.77 3.25 -0.12", "In 3.75 -2.27 -0.63", "O 0.09 2.58 -0.91", "In -3.76 4.49 -0.60", "O -1.49 -2.71 -0.04", "In 5.67 1.27 -0.79", "O 5.18 -0.78 -1.27", "O 0.17 -5.92 0.38", "In 0.20 4.65 -0.96", "In 4.07 4.12 -1.00", "O 2.26 -0.96 -1.46", "O -3.23 2.52 -1.26", "In -5.07 1.34 -0.52", "O -5.47 3.33 0.04", "In -1.31 -4.79 -0.61", "In 0.43 -2.03 -0.71", "O -3.51 6.35 0.38", "O 2.32 5.26 -0.99", "In -3.45 -2.14 -0.54", "In 1.95 -5.00 -0.42", "O -1.88 5.09 -1.48", "O 7.45 0.29 -0.10"]}}, "orbital_levels_from_the_vacuum_eV": {"about": "A thin slab's edges differ from a thick crystal's, and may be those of either face. An empty level within 1.2 eV of the vacuum is left out.", "r²SCAN+rVV10": {"clean_slab_over_the_whole_zone": {"highest_filled": -6.5, "lowest_empty": -5.09}, "free_adsorbate": {"highest_filled": -4.67}, "with_the_adsorbate_on_the_mesh": {"highest_filled": -5.43, "lowest_empty": -4.15, "shares_of_those_on_the_adsorbate": [0.88, 0.03]}}, "HSE06": {"clean_slab_over_the_whole_zone": {"highest_filled": -7.18, "lowest_empty": -4.79}, "free_adsorbate": {"highest_filled": -5.24}, "with_the_adsorbate_on_the_mesh": {"highest_filled": -5.98, "lowest_empty": -3.9, "shares_of_those_on_the_adsorbate": [0.91, 0.03]}}}, "runs_below": "They are those on the slab with its adsorbate, and any that ran out of memory. The references' had like inputs, and are left out with their warnings. The first steps were stopped after six on purpose, which the DFT code can call a failure.", "run_times": ["relaxations with a learned potential, and not DFT (167 atoms): 57 s on one shared H100.", "search for poses with the learned potential PET-MAD-S 1.6.0 and D3 (167 atoms): 2,792 s on 16 vCPUs (AMD EPYC).", "r²SCAN+rVV10 first steps from several poses in the DFT code, 3 runs (167 atoms): 692 to 923 s each on 8 vCPUs (AMD EPYC, Intel Xeon).", "r²SCAN+rVV10 relaxation, 3 runs (167 atoms): 572 to 812 s each on 8 vCPUs (AMD EPYC, Intel Xeon).", "r²SCAN+rVV10 single point, 2 runs (167 atoms): 227 to 568 s each on 16 vCPUs (AMD EPYC, Intel Xeon).", "rev-vdW-DF2 and RPBE single points (167 atoms): 108 s on 8 vCPUs (AMD EPYC).", "HSE06 single point (167 atoms): 1,085 s on 8 vCPUs (AMD EPYC).", "run in the DFT code that needed more memory: 392 s on 8 vCPUs (AMD EPYC).", "ωB97M-V single point (167 atoms): 4,207 s on 16 vCPUs (Intel Xeon)."]}